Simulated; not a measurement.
{"formula": "CaNb2O4", "space_group": "Pbcm", "property": "lattice thermal conductivity", "of": {"temperature_K": 300}, "method": {"name": "the phonons' Boltzmann equation with three-phonon, four-phonon and isotope scattering, and wave-like tunnelling between branches, on forces from r²SCAN", "program": "The DFT code, phono3py 4.13 and FourPhonon 1.3, with our own scripts for the force constants", "known_error": "In our test of r²SCAN near 300 K on 44 crystals that are bonded in three dimensions, it lay typically 13% above single crystals' measured values and 50% above polycrystals', and one in ten was off by a factor of 2."}, "notes": ["The crystal is taken as perfectly ordered, and any mixing of its elements on one kind of site, as in a solid solution, would usually lower the conductivity, and greatly if their masses differ widely.", "The conductivity is a mean over directions, for the perfect lattice as it is at 0 K, whether or not that survives to this temperature.", "The force constants were fitted to the forces in 50 randomly displaced supercells, with Born charges found by perturbation theory with r²SCAN.", "The strongest bonds set the cubic forces' share, which says little of a loosely held atom.", "The carriers' medians are weighted by the heat that each mode carries, and that of the free path needn't be the product of the other two. These medians follow whichever modes still carry the heat, so more scattering can raise them.", "The carriers' speed along a direction is only its part that way, and the figures that name no direction are of the mean.", "Branches are counted from the lowest at each wavevector.", "The phonons' mesh has 189 wavevectors, and a listed mode's share of the heat is that of all its equivalent wavevectors together. The modes nearest Γ also stand for the longer waves that the mesh misses, so their shares, and those of the lowest frequencies, depend on the mesh.", "Tunnelling between branches is in the conductivity, and is left out of the shares of the heat and of the medians. Tunnelling isn't calculated again for any figure in grains, with one isotope or without four-phonon scattering.", "The grains' walls are taken to scatter every phonon.", "Wavevectors q are in the reciprocal axes of the conventional cell.", "The remaining notes are on the crystal's structure and ground state.", "The gap in r²SCAN is typically 20 to 30% too narrow, by our tests."], "structure": {"cell": {"a": 5.058, "b": 11.898, "c": 5.844}, "sites": [["Ca", "4d", 0.1915, 0.0037, 0.25], ["Nb", "4c", 0.3439, 0.25, 0], ["Nb", "4d", 0.1597, 0.7464, 0.25], ["O", "4d", 0.4861, 0.8565, 0.25], ["O", "4d", 0.4941, 0.6402, 0.25], ["O", "8e", 0.0074, 0.1379, 0.5043]], "relaxed_in": "r²SCAN", "starting_structure": "a measured one from the Crystallography Open Database"}, "values": {"conductivity_W_per_m_K": 26, "conductivity_by_axis_W_per_m_K": {"a": 34, "b": 11, "c": 32}, "isotopically_pure_conductivity_W_per_m_K": 27, "conductivity_in_100_nm_grains_W_per_m_K": 14, "lattice_thermal_diffusivity_mm2_per_s": 10, "isochoric_heat_capacity_MJ_per_m3_K": 2.48, "heat_carriers": {"median_free_path_nm": 68, "median_speed_km_per_s": 4.4, "median_lifetime_ps": 14, "percent_of_heat_capacity_that_carries_half_the_heat": 1.6}, "heat_carriers_along_the_best_direction": {"median_speed_km_per_s": 3.7, "median_lifetime_ps": 13, "percent_of_heat_capacity_that_carries_half_the_heat": 1.1}, "heat_carriers_along_the_worst_direction": {"median_speed_km_per_s": 3.1, "median_lifetime_ps": 22, "percent_of_heat_capacity_that_carries_half_the_heat": 0.33}, "frequency_below_which_heat_is_carried_cm-1": {"50%": 102, "90%": 260}, "percent_of_heat_by_frequency_cm-1": {"0 to 50": 9, "50 to 100": 40, "100 to 150": 20, "150 to 200": 11, "200 to 250": 9, "250 to 300": 6, "300 to 350": 3, "over 350": 2}, "percent_of_heat_by_branch": {"1": 13, "2": 16, "3": 14, "4": 12, "5": 12, "6": 4, "7 to 84": 29}, "modes_that_carry_the_most_heat": [{"branch": 3, "at": "q = (0, 0, 1/7)", "equivalent_wavevectors": 2, "frequency_cm-1": 67, "speed_km_per_s": 8.0, "lifetime_ps": 66, "percent_of_heat": 3.6}, {"branch": 4, "at": "q = (1/9, 0, 1/7)", "equivalent_wavevectors": 4, "frequency_cm-1": 90, "speed_km_per_s": 7.8, "lifetime_ps": 39, "percent_of_heat": 3.4}, {"branch": 3, "at": "q = (1/9, 0, 0)", "equivalent_wavevectors": 2, "frequency_cm-1": 61, "speed_km_per_s": 8.2, "lifetime_ps": 65, "percent_of_heat": 3.2}, {"branch": 4, "at": "q = (1/9, 1/3, 1/7)", "equivalent_wavevectors": 8, "frequency_cm-1": 97, "speed_km_per_s": 6.8, "lifetime_ps": 19, "percent_of_heat": 2.5}, {"branch": 3, "at": "q = (1/9, 1/3, 0)", "equivalent_wavevectors": 4, "frequency_cm-1": 58, "speed_km_per_s": 4.9, "lifetime_ps": 54, "percent_of_heat": 2.1}, {"branch": 2, "at": "q = (0, 0, 1/7)", "equivalent_wavevectors": 2, "frequency_cm-1": 40, "speed_km_per_s": 4.8, "lifetime_ps": 100, "percent_of_heat": 2.1}, {"branch": 2, "at": "q = (1/9, 0, 0)", "equivalent_wavevectors": 2, "frequency_cm-1": 36, "speed_km_per_s": 4.8, "lifetime_ps": 110, "percent_of_heat": 1.9}, {"branch": 2, "at": "q = (1/9, 1/3, 1/7)", "equivalent_wavevectors": 8, "frequency_cm-1": 67, "speed_km_per_s": 4.8, "lifetime_ps": 29, "percent_of_heat": 1.9}], "heat_capacity_weighted_anharmonic_linewidth_percent_of_frequency": 0.55, "cubic_forces_at_classical_thermal_displacements_percent_of_harmonic": 11, "four_phonon_percent_of_heat_carrying_phonons_scattering": 3, "tunnelling_percent_of_conductivity": 1}, "ground_state": {"method": "r²SCAN", "program": "dft", "energy_above_hull_meV_per_atom": 0, "magnetic_order": "none"}, "notes_on_the_results": {"notes": ["The conductivity would be 3% higher without four-phonon scattering, and 1% lower in the relaxation-time approximation.", "Our own correction for the longest sound waves, which phono3py's mesh samples poorly, gives 12% of the conductivity.", "A separate calculation of its harmonic spectrum, by frozen waves, found no imaginary mode at its own wavevectors."]}, "run_times": {"this_property": ["Drawing of randomly displaced supercells: 3 s on 4 vCPUs (Intel Xeon).", "r²SCAN single point, 54 runs: from 15 s (84 atoms, 8 k-points) to 1.7 min (140 atoms, 16 k-points) on 16 vCPUs, summing to 34 min.", "r²SCAN DFPT permittivity and Born charges with their ground state (28 atoms, 48 k-points, further k-points of its own for the field's response): 52 s on 16 vCPUs (AMD EPYC).", "phono3py and FourPhonon, phonon Boltzmann transport with three-phonon scattering and randomly sampled four-phonon processes, after a fit of force constants to given forces (28 atoms, 189 three-phonon q-points): 6.6 min on 16 vCPUs (AMD EPYC).", "Together these used 11 vCPU-hours."]}}